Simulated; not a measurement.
{"material": "ZnO with Na on 25% of the cation sites and In on 25% of the cation sites, stress-free", "wanted": "its permittivity, stiffness and piezoelectric constants", "series": ["ZnO with 12 Na on cation sites and 12 X on cation sites, in a cell of 48 formula units, stress-free: the element X changes", "ZnO with n Na on cation sites and n In on cation sites, in a cell of 48 formula units, stress-free: the number n changes"], "method": "Plane-wave PAW DFT in our DFT code, at 0 K, in a neutral periodic cell of 48 formula units, Zn24Na12In12O48, with a smooth cutoff centred at 570 eV (510 in HSE06). Structures were searched with the learned potential PET-MAD, and relaxed on the forces of r²SCAN+rVV10. The cations are in one fixed quasi-random arrangement. The cell's a and c are relaxed, and it keeps its hexagonal shape. Values in r²SCAN, PBEsol, LDA and HSE06 are each relaxed again in that functional, on its own lattice. Gaps are between the last filled and the first empty level on four k-points that include Γ, after a search for lower electronic states. Optical permittivities and Born charges are by perturbation theory, on k-points that our DFT code refines. The ions' harmonic response, the stiffness and the Berry phases are by finite differences on a shifted 2×2×2 k-mesh, and in HSE06 on those four points.", "definitions": "Permittivities are relative and at fixed strain, stiffnesses are at fixed field, and piezoelectric constants are the proper ones. All are those of one domain, with no part from moving walls, hopping defects or a change of phase. Axis 3 is c, from a cation to the anion that it bonds along c, and the tensors are averaged about it. d33f = e33/C33 and e31f = e31 − e33·C13/C33 are a clamped film's, kt² = e33²/(e33² + ε₀·ε33·C33), and the sound speed is the longitudinal one at open circuit. The effective polar frequency is that at which one vibration with all the Born charges' strength would give the ions' part of the permittivity. The shifts are means along axis 3, for a field or a strain along it, and linearity is tested only there. Coordinations are Hoppe's effective ones.", "known_errors": ["Mean errors of r²SCAN+rVV10 against measurements at room temperature, with marks that were set beforehand: undoped wurtzites' stiffness, 5% on 15 values (mark 10%); undoped wurtzites' piezoelectric constants, 17% on 6 values (mark 20%); undoped wurtzites' static permittivity, 8% on 5 values (mark 15%); d33 in wurtzite alloys other than AlScN, 57% on 4 values (mark 30%), which misses; their gain in d33, 37% on 6 changes with doping (mark 50%); wurtzites' optical permittivity, 12% on 11 values (mark 10%) and 37% on 5 changes with doping (mark 50%), which misses.", "For ZnO and its alloys alone, the sizes were off by these amounts: static permittivity +12 to +18% (2 values); constants e +9 to +43% (3 values); constants d +71 to +122% (2 values); stiffness −19 to +14% (5 values); optical permittivity +13 to +20% (7 values).", "Most alloys' measured values are films' or resonators', and laboratories differ by up to about half, so that error may not all be the method's. Strained films, GaN's piezoelectric constants and hosts other than AlN, GaN and ZnO weren't checked against measurements.", "Against denser k-meshes, in three alloys, the semilocal permittivities, stiffnesses and e33 moved by 0.2% at most, and the shears' e by under 2%.", "In 8 polar cells VASP, along our DFT code's patterns of shifts, differed on average by 12.6% in the ions' part of ε33, 1.2% in e33 and 0.3% in C33.", "In 12 nitride alloys, the standard deviation between two or three quasi-random arrangements was 0 to 8% in e33, 1 to 12% in d33f and 0 to 5% in ε33."], "doubts": ["Some of these results are doubtful; see the notes after them."], "phases": {"wurtzite": {"static_permittivity_33": {"r²SCAN+rVV10": 14.47, "r²SCAN": 12.84, "HSE06": 11.11}, "static_permittivity_11": {"r²SCAN+rVV10": 10.58, "r²SCAN": 12.06, "HSE06": 9.43}, "optical_permittivity_33": {"r²SCAN+rVV10": 4.45, "r²SCAN": 4.4, "HSE06": 3.64}, "optical_permittivity_11": {"r²SCAN+rVV10": 4.36, "r²SCAN": 4.33, "HSE06": 3.59}, "e33_C_per_m2": {"r²SCAN+rVV10": 2.47, "r²SCAN": 2.48, "HSE06": 1.77}, "e31_C_per_m2": {"r²SCAN+rVV10": -0.56, "r²SCAN": -0.37, "HSE06": -0.38}, "e15_C_per_m2": {"r²SCAN+rVV10": -0.54, "r²SCAN": -0.78, "HSE06": -0.4}, "d33_pm_per_V": {"r²SCAN+rVV10": 134.5, "r²SCAN": 178.2, "HSE06": 38.7}, "d31_pm_per_V": {"r²SCAN+rVV10": -53.6, "r²SCAN": -60.4, "HSE06": -14.4}, "d15_pm_per_V": {"r²SCAN+rVV10": -15.5, "r²SCAN": -27.8, "HSE06": -11.8}, "d33f_pm_per_V": {"r²SCAN+rVV10": 28.22, "r²SCAN": 40.49, "HSE06": 18.31}, "e31f_C_per_m2": {"r²SCAN+rVV10": -3.02, "r²SCAN": -3.21, "HSE06": -1.64}, "thickness_coupling_kt2_percent": {"r²SCAN+rVV10": 35.3, "r²SCAN": 46.9, "HSE06": 24.8}, "C33_GPa": {"r²SCAN+rVV10": 88, "r²SCAN": 61, "HSE06": 97}, "C11_GPa": {"r²SCAN+rVV10": 135, "r²SCAN": 128, "HSE06": 134}, "C12_GPa": {"r²SCAN+rVV10": 94, "r²SCAN": 84, "HSE06": 78}, "C13_GPa": {"r²SCAN+rVV10": 87, "r²SCAN": 70, "HSE06": 69}, "C44_GPa": {"r²SCAN+rVV10": 35, "r²SCAN": 28, "HSE06": 34}, "sound_speed_along_c_km_per_s": {"r²SCAN+rVV10": 5.06, "r²SCAN": 4.72, "HSE06": 5.02}, "gap_eV": {"r²SCAN+rVV10": 0.65, "r²SCAN": 0.66, "PBEsol": 0.25, "LDA": 0.28, "HSE06": 1.74}, "lattice_constants_A": {"r²SCAN+rVV10": [3.46, 5.024], "r²SCAN": [3.44, 5.184], "PBEsol": [3.421, 5.279], "LDA": [3.391, 5.116], "HSE06": [3.434, 5.297]}, "no_value": {"PBEsol": "Its gap is under 0.3 eV, so no response was calculated.", "LDA": "Its gap is under 0.3 eV, so no response was calculated."}, "what_explains_them_in_r²SCAN+rVV10": {"c_over_a": 1.452, "mean_u": 0.4152, "least_and_most_buckling_of_a_column_A": [0.21, 0.63], "volume_per_cation_site_A3": 26.05, "density_g_per_cm3": 5.3, "by_element": {"Zn": {"coordination": 3.9, "bond_A": 1.976, "bader_charge_e": 1.27, "born_charge_11_33_e": [2.07, 2.08], "shift_against_O_pm_per_MV_per_cm": 0.53, "shift_against_O_pm_per_percent_of_strain": 1.49}, "Na": {"coordination": 4.1, "bond_A": 2.239, "bader_charge_e": 0.86, "born_charge_11_33_e": [1.0, 1.03], "shift_against_O_pm_per_MV_per_cm": 0.55, "shift_against_O_pm_per_percent_of_strain": 2.41}, "In": {"coordination": 4.3, "bond_A": 2.104, "bader_charge_e": 1.85, "born_charge_11_33_e": [2.87, 3.25], "shift_against_O_pm_per_MV_per_cm": 0.88, "shift_against_O_pm_per_percent_of_strain": 2.54}, "O": {"coordination": 3.8, "bond_A": 2.047, "bader_charge_e": -1.31, "born_charge_11_33_e": [-2.0, -2.11]}}, "largest_shear_stress_that_the_held_shape_leaves_GPa": 0.9, "effective_polar_frequency_11_33_per_cm": [313, 259], "ions'_part_of_the_permittivity_33": {"linear": 10.02, "between fields of ±1 MV/cm": 10.11}, "with_the_ions_clamped": {"e33_C_per_m2": -0.26, "C33_GPa": 231}, "ions'_part_of_e33_C_per_m2": {"linear": 2.74, "between strains of ±0.5%": 2.75}}}}, "changes": {"from": "ZnO, stress-free", "the wurtzite phase's static permittivity along c": {"r²SCAN+rVV10": 4.95, "r²SCAN": 3.19, "HSE06": 2.07, "methods_agree_on_the_sign": "yes"}, "the wurtzite phase's e33, in C/m²": {"r²SCAN+rVV10": 1.14, "r²SCAN": 1.22, "HSE06": 0.61, "methods_agree_on_the_sign": "yes"}, "the wurtzite phase's d33 with its plane clamped, in pm/V": {"r²SCAN+rVV10": 22.27, "r²SCAN": 34.78, "HSE06": 13.01, "methods_agree_on_the_sign": "yes"}, "the wurtzite phase's thickness coupling kt², in %": {"r²SCAN+rVV10": 26.7, "r²SCAN": 39.1, "HSE06": 17.7, "methods_agree_on_the_sign": "yes"}, "the wurtzite phase's C33, in GPa": {"r²SCAN+rVV10": -135, "r²SCAN": -160, "HSE06": -122, "methods_agree_on_the_sign": "yes"}}, "r²SCAN+rVV10_structure_of_the_wurtzite_phase": {"cell_A": [[10.381, 0.0, 0.0], [0.0, 11.986, 0.0], [0.0, 0.0, 10.048]], "fractional_positions": {"Zn": "0.9891 0.0013 0.0032; 0.1685 0.2370 0.0025; 0.0065 0.0175 0.4910; 0.1510 0.2547 0.4916; 0.9982 0.1714 0.7563; 0.1641 0.4081 0.7510; 0.0013 0.6640 0.2761; 0.0002 0.4962 0.5267; 0.9821 0.6588 0.7455; 0.3351 0.1716 0.2691; 0.5042 0.4050 0.2565; 0.5070 0.2499 0.5239; 0.5095 0.9228 0.2530; 0.4999 0.9178 0.7513; 0.8369 0.2432 0.9945; 0.6704 0.0073 0.5000; 0.8359 0.2408 0.5108; 0.6743 0.1591 0.7588; 0.8284 0.4017 0.7493; 0.6655 0.4889 0.0001; 0.8351 0.9204 0.2824; 0.6677 0.4981 0.5204; 0.8301 0.7454 0.4865; 0.6988 0.6529 0.7763", "Na": "0.0041 0.1613 0.2299; 0.1602 0.4109 0.2284; 0.1640 0.9291 0.2285; 0.1825 0.9416 0.7555; 0.3368 0.0146 0.0223; 0.3420 0.9979 0.4672; 0.3196 0.1818 0.7071; 0.4998 0.4279 0.7395; 0.3273 0.4863 0.0141; 0.3260 0.6560 0.7628; 0.6788 0.9909 0.9896; 0.8453 0.7682 0.0389", "In": "0.9927 0.4949 0.9824; 0.1490 0.7616 0.9738; 0.1702 0.7707 0.5381; 0.4914 0.2519 0.9598; 0.5052 0.7485 0.9699; 0.3253 0.6729 0.2295; 0.3236 0.4871 0.4770; 0.4958 0.7595 0.5427; 0.6598 0.1587 0.2340; 0.8355 0.4129 0.2648; 0.6615 0.6636 0.2463; 0.8442 0.9173 0.7210", "O": "0.9677 0.9872 0.1925; 0.1895 0.2374 0.1917; 0.9910 0.1741 0.4477; 0.1416 0.4181 0.4469; 0.9992 0.0209 0.6881; 0.1319 0.2622 0.6863; 0.9964 0.1673 0.9556; 0.1521 0.4015 0.9520; 0.9771 0.5147 0.1937; 0.1461 0.7350 0.1936; 0.0073 0.6605 0.4746; 0.1428 0.9176 0.4497; 0.9893 0.4943 0.7260; 0.1381 0.7462 0.7402; 0.9893 0.6610 0.9462; 0.1574 0.9279 0.9761; 0.3644 0.0140 0.2405; 0.4983 0.2534 0.1900; 0.3347 0.1987 0.4678; 0.5142 0.4120 0.4610; 0.3588 0.8710 0.6400; 0.5224 0.2422 0.7185; 0.3221 0.1762 0.9244; 0.5090 0.4208 0.9624; 0.3522 0.5030 0.2550; 0.5006 0.7574 0.1945; 0.3297 0.6752 0.4530; 0.5503 0.8979 0.4398; 0.3075 0.4902 0.6805; 0.5344 0.7256 0.7496; 0.3256 0.6724 0.9977; 0.4941 0.9140 0.9398; 0.6760 0.9903 0.2130; 0.8201 0.2559 0.1939; 0.6669 0.1688 0.4486; 0.8327 0.4156 0.4704; 0.6591 0.0007 0.7002; 0.8281 0.2445 0.7068; 0.6708 0.1727 0.9636; 0.8235 0.4070 0.9555; 0.6632 0.4923 0.2106; 0.8330 0.7479 0.2693; 0.6512 0.6568 0.4589; 0.8364 0.9182 0.4864; 0.6926 0.5043 0.7104; 0.8301 0.7417 0.6862; 0.6741 0.6543 0.9938; 0.8544 0.9152 0.9208"}}, "notes_on_the_results": {"doubts": ["The wurtzite phase's softest strain has a modulus of 14 GPa in r²SCAN+rVV10, 3 GPa in r²SCAN and 25 GPa in HSE06, so the constants d that involve it are uncertain.", "The methods disagree widely on the wurtzite phase's d33 with its plane clamped, in pm/V: from 18.31 to 40.49."]}, "run_times": ["one phase's search with PET-MAD, and its r²SCAN+rVV10 relaxations in our DFT code, 2 runs (96 atoms): 230 to 268 s each on 8 vCPUs (Intel Xeon).", "r²SCAN+rVV10 relaxations and responses to fields and strains, for 1 phase, in our DFT code (96 atoms): 4,399 s on 16 vCPUs (AMD EPYC).", "the phases relaxed again in r²SCAN, in our DFT code, with steps from PET-MAD (96 atoms): 79 s on 8 vCPUs (AMD EPYC).", "r²SCAN relaxations and responses to fields and strains, for 1 phase, in our DFT code (96 atoms): 95 s on one H100.", "the phases relaxed again in PBEsol, in our DFT code, with steps from PET-MAD (96 atoms): 93 s on 8 vCPUs (Intel Xeon).", "PBEsol relaxations and responses to fields and strains, for 1 phase, in our DFT code (96 atoms): 95 s on 16 vCPUs (Intel Xeon).", "the phases relaxed again in LDA, in our DFT code, with steps from PET-MAD (96 atoms): 75 s on 8 vCPUs (Intel Xeon).", "LDA relaxations and responses to fields and strains, for 1 phase, in our DFT code (96 atoms): 38 s on 16 vCPUs (AMD EPYC).", "HSE06 relaxations and responses to fields and strains, for 1 phase, in our DFT code (96 atoms): 257 s on one H100."]}